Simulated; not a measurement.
{"what": "Decomposition of CoCp(CO)2 in the gas", "formula": "CoC7H5O2", "abbreviations": {"Cp": "cyclopentadienyl, C5H5"}, "about": "The first step by which one uncharged molecule falls into two, in the gas, which competes with atomic layer deposition. Routes of several steps, chains of radicals, reactions between molecules and those on surfaces weren't searched, and any of them can be far faster. The molecule is a precursor, a co-reactant or a possible by-product of a cycle that deposits a conductor, and may never have been made. Formulas show which atoms are joined, and no multiple bonds.", "method": {"program": "Our DFT code, in Gaussian basis sets, with all electrons and scalar relativity (X2C), but for the values that are marked as in plane waves.", "search": "The learned potential OrbMol-v2 searched each species' shapes, conformers and spins. It also ranked the breaking of every bond outside a ring, and the usual eliminations, in which an atom or group moves through a ring of up to six to another that then leaves. It sought the saddles of up to six with low products. DFT followed the loss of each ligand from a metal, and what the potential found likeliest of the rest. Retro-ene steps, those that break two bonds of a ring, and most within one alkyl group weren't searched.", "structures": "The lowest few forms of each low spin, and the saddles, were relaxed in PBE0-D3(BJ), which also gave the harmonic vibrations. That used x2c-TZVPPall on C and H, and the energies' basis on other atoms.", "energies": "Single points on those structures, each with a search for lower electronic states, in x2c-TZVPPall (quadruple zeta from K on) with added diffuse functions, and with no counterpoise correction. Open shells are unrestricted, and so is a singlet where that lowers it. Each species has the spin that is lowest in ωB97M-V, which is the main method, and a saddle has the molecule's. ωB97M(2) is a double hybrid, which can fail badly for a partly filled d shell.", "CCSD(T)": "On restricted Hartree–Fock orbitals, in x2c-TZVPPall, plus MP2's change on going to x2c-QZVPPall with added diffuse functions. Hf to Hg instead have cc-pwCVTZ-PP and cc-pwCVQZ-PP, with core potentials. The valence is correlated, with any shells just under it. It isn't extrapolated to a complete basis.", "ωB97M-V in PySCF": "A repeat in a second code, PySCF, on the same structures, in def2-TZVPPD, which has core potentials beyond Kr and otherwise no relativity.", "plane_waves": "Four functionals that are used on metals' surfaces are shown for comparison, and enter no rate. They are PAW single points on the same structures and spins, with 10 Å or more between periodic images, and cutoffs centred on 510 or 570 eV. RPBE has no dispersion, and optB88-vdW is close kin to rev-vdW-DF2, so their agreement shows little.", "thermal_terms": "An ideal gas of rigid rotors with unscaled harmonic vibrations, in one conformer. The entropy of modes under about 100 cm⁻¹ is damped by Grimme's formula. All the methods share these terms, and the spin–orbit shift.", "charges_and_bond_orders": "Intrinsic charges come from our DFT code's own form of intrinsic atomic orbitals, and bond orders are Wiberg–Mayer indices in similar orbitals.", "rates": "A channel with a saddle has transition-state theory's rate, with no tunnelling. One without is a rough ceiling, as no path was calculated: the equilibrium constant, times the rate at which its products would rejoin at every collision of hard spheres 5 Å across. That ceiling and kT/h cap every channel. A barrier to rejoining, a change of spin or the need to line up can make the real rate lower by powers of ten. Each is then slowed to 100 Pa of N2 by Lindemann and Hinshelwood's formula, with strong collisions and harmonic states. They're forward rates alone, and an error of 10 kJ/mol changes one 8-fold at 300 °C. The shared entropies' error can be tenfold too, and isn't in the spread."}, "check_against_measurements": "On 25 measured binding enthalpies of neutral ligands (mostly CO on transition metals, and amines and ethers on group 13), ωB97M-V is off by a mean of 13 kJ/mol (12%), and misses the marks that were set beforehand. On 30 measured transition metals' bond enthalpies (nearly all to F, Cl or methyl, and none of them to Zr or Hf), ωB97M-V is off by a mean of 18 kJ/mol (4.8%), and passes the marks that were set beforehand. Against 5 measured rates of silanes' and aluminium alkyls' eliminations at high pressure, the rates were off by a mean factor of 18.1 in ωB97M-V, 19.8 in PBE0-D3(BJ) and 86.0 in r²SCAN-D4. As free-energy barriers, in ωB97M-V, 8 differences between them of over 0.2 eV (0.68 on average) were 29% off, and 100% had the right sign. So ωB97M-V missed our pass mark (tenfold, with differences under 50% off and 85% right in sign). No transition metal's rate was checked, nor the slowing at low pressure.", "searched": {"starts_of_the_molecule": 58, "channels_ranked_by_the_learned_potential": 6, "saddles_sought": 0, "saddles_that_it_found": 0}, "doubts": ["Some of these results are doubtful; see the notes after them."], "channels": [{"reaction": "CoCp(CO)2 → CoCp(CO) + CO", "how": "a ligand leaves the metal", "products_less_the_molecule": {"enthalpy_at_298_K_kJ_per_mol": {"ωB97M-V": 111.3, "PBE0-D3(BJ)": 135.3, "r²SCAN-D4": 191.5, "ωB97M(2)": 299.3, "CCSD(T)": 177.2, "ωB97M-V in PySCF": 99.0}, "agreement": "They agree on its sign, and span 200 kJ/mol, or 180% of ωB97M-V's.", "the_same_in_plane_waves": {"rev-vdW-DF2": 226.6, "r²SCAN+rVV10": 193.5, "optB88-vdW": 215.3, "RPBE": 179.3}, "PBE0-D3(BJ)_entropy_at_298_K_and_1_bar_J_per_mol_K": 164}, "spin": "Reaching the products' lowest spins needs a change of spin, whose crossing wasn't calculated.", "ceiling_on_the_forward_rate_at_300_°C": {"log10_per_s_in_100_Pa_of_N2": {"ωB97M-V": 5.4, "PBE0-D3(BJ)": 4.5, "r²SCAN-D4": 1.0, "ωB97M(2)": -8.8, "CCSD(T)": 2.2}, "in_ωB97M-V": {"at_high_pressure": {"log10_per_s": 8.4, "Arrhenius_energy_kJ_per_mol": 110, "log10_of_the_prefactor_per_s": 18.4}, "log10_of_the_share_of_10_Pa_of_this_reactant_that_this_step_alone_would_split_at_equilibrium": 0.0}}}, {"reaction": "CoCp(CO)2 → Co(CO)2 + Cp", "how": "a ligand leaves the metal", "products_less_the_molecule": {"enthalpy_at_298_K_kJ_per_mol": {"ωB97M-V": 325.6, "PBE0-D3(BJ)": 330.3, "r²SCAN-D4": 367.7, "ωB97M(2)": 474.9, "CCSD(T)": 395.7, "ωB97M-V in PySCF": 314.2}, "agreement": "They agree on its sign, and span 161 kJ/mol, or 49% of ωB97M-V's.", "the_same_in_plane_waves": {"rev-vdW-DF2": 378.2, "r²SCAN+rVV10": 375.6, "optB88-vdW": 359.6, "RPBE": 310.8}, "spin–orbit_shift_within_those_kJ_per_mol (only degenerate radicals' and atoms' first-order lowering)": -5.8, "PBE0-D3(BJ)_entropy_at_298_K_and_1_bar_J_per_mol_K": 190}, "ceiling_on_the_forward_rate_at_300_°C": {"log10_per_s_in_100_Pa_of_N2": {"ωB97M-V": -10.0, "PBE0-D3(BJ)": -10.4, "r²SCAN-D4": -13.8, "ωB97M(2)": -23.6, "CCSD(T)": -16.4}, "in_ωB97M-V": {"at_high_pressure": {"log10_per_s": -10.0, "Arrhenius_energy_kJ_per_mol": 324, "log10_of_the_prefactor_per_s": 19.5}, "log10_of_the_share_of_10_Pa_of_this_reactant_that_this_step_alone_would_split_at_equilibrium": -7.9}}}], "these_channels_together": {"conditions": "10 Pa of the vapour in 100 Pa of N2. In ωB97M-V at 300 °C the fastest is CoCp(CO)2 → CoCp(CO) + CO, which has only a ceiling. It's for single molecules, with no oligomer counted.", "fastest_of_them_at_300_°C": "the same in every method", "log10_of_the_ceiling_on_the_forward_rate_per_s": {"100 °C": {"ωB97M-V": 1.7, "PBE0-D3(BJ)": -0.6, "r²SCAN-D4": -8.3, "ωB97M(2)": -23.4, "CCSD(T)": -6.3}, "200 °C": {"ωB97M-V": 4.1, "PBE0-D3(BJ)": 2.8, "r²SCAN-D4": -2.6, "ωB97M(2)": -14.5, "CCSD(T)": -1.1}, "300 °C": {"ωB97M-V": 5.4, "PBE0-D3(BJ)": 4.5, "r²SCAN-D4": 1.0, "ωB97M(2)": -8.8, "CCSD(T)": 2.2}, "400 °C": {"ωB97M-V": 6.0, "PBE0-D3(BJ)": 5.5, "r²SCAN-D4": 3.4, "ωB97M(2)": -4.8, "CCSD(T)": 4.2}}, "spread_across_methods_in_powers_of_ten": {"100 °C": 25.1, "200 °C": 18.6, "300 °C": 14.1, "400 °C": 10.8}, "°C_at_which_the_ceiling_on_the_forward_rate_reaches_0.01_per_s": {"ωB97M-V": "under 25", "PBE0-D3(BJ)": 75, "r²SCAN-D4": 215, "ωB97M(2)": 490, "CCSD(T)": 180}, "°C_at_which_CoCp(CO)2 → CoCp(CO) + CO_alone_would_split_1%_of_10_Pa_of_its_reactant_at_equilibrium": {"ωB97M-V": 75, "PBE0-D3(BJ)": 150, "r²SCAN-D4": 330, "ωB97M(2)": 665, "CCSD(T)": 285}}, "species": [{"species": "CoCp(CO)2", "spin_in_ωB97M-V": "singlet", "spins_relaxed_in_DFT": ["singlet", "triplet"], "in_PBE0-D3(BJ)": {"ligands": [{"ligand": "Cp", "count": 1, "distances_Å": {"Co–C": [2.057, 2.057, 2.09, 2.091, 2.095]}, "summed_bond_order": 1.04, "intrinsic_charge_e": -0.39}, {"ligand": "CO", "count": 2, "distances_Å": {"Co–C": [1.723]}, "summed_bond_order": 0.96, "intrinsic_charge_e": -0.13}], "centre's_charge_e": {"intrinsic": 0.65, "Bader": 0.6}, "dipole_moment_D": 2.56, "highest_filled_level_eV": -6.1, "orbital_gap_eV": 5.17, "zero_point_energy_kJ_per_mol": 269.0, "entropy_at_298_K_J_per_mol_K": 399, "atoms_Å": "Co 0.000 0.000 0.000; C -1.470 -0.745 1.285; H -1.294 -1.441 2.090; C -1.742 -1.092 -0.078; H -1.815 -2.097 -0.464; C -1.924 0.095 -0.823; H -2.149 0.165 -1.875; C -1.687 1.175 0.060; H -1.709 2.222 -0.202; C -1.437 0.654 1.371; H -1.229 1.239 2.253; C 1.196 1.226 -0.190; O 1.984 2.044 -0.316; C 1.140 -1.256 -0.302; O 1.889 -2.095 -0.502"}}, {"species": "CoCp(CO)", "spin_in_ωB97M-V": "triplet", "spins_relaxed_in_DFT": ["singlet", "triplet"], "other_low_spins'_electronic_energies_over_it_kJ_per_mol": {"broken-symmetry singlet": {"ωB97M-V": 54.7, "PBE0-D3(BJ)": 51.3, "r²SCAN-D4": 46.6, "ωB97M(2)": 26.5}}, "in_PBE0-D3(BJ)": {"ligands": [{"ligand": "Cp", "count": 1, "distances_Å": {"Co–C": [2.099, 2.143, 2.143, 2.21, 2.21]}, "summed_bond_order": 0.85, "intrinsic_charge_e": -0.66}, {"ligand": "CO", "count": 1, "distances_Å": {"Co–C": [1.77]}, "summed_bond_order": 0.97, "intrinsic_charge_e": -0.18}], "centre's_charge_e": {"intrinsic": 0.84, "Bader": 0.7}, "atoms_Å": "Co 0.000 0.000 0.000; C 0.586 -1.380 1.624; H 0.666 -1.117 2.667; C -0.584 -1.820 0.968; H -1.549 -1.969 1.428; C -0.268 -2.042 -0.403; H -0.937 -2.429 -1.157; C 1.112 -1.737 -0.579; H 1.664 -1.811 -1.504; C 1.635 -1.328 0.667; H 2.651 -1.019 0.856; C 0.358 1.667 0.476; O 0.653 2.703 0.850"}}, {"species": "CO", "spin_in_ωB97M-V": "singlet", "in_PBE0-D3(BJ)": {"bond_lengths_Å": {"C–O": [1.12]}, "atoms_Å": "C 0.000 0.000 0.000; O -1.112 0.001 -0.160"}}, {"species": "Co(CO)2", "spin_in_ωB97M-V": "doublet", "spins_relaxed_in_DFT": ["doublet"], "in_PBE0-D3(BJ)": {"ligands": [{"ligand": "CO", "count": 2, "distances_Å": {"Co–C": [1.78]}, "summed_bond_order": 0.84, "intrinsic_charge_e": -0.08}], "centre's_charge_e": {"intrinsic": 0.16, "Bader": 0.4}, "atoms_Å": "Co 0.000 0.000 0.000; C 1.110 -1.385 -0.141; O 1.819 -2.269 -0.231; C -1.110 1.384 0.141; O -1.819 2.268 0.230"}}, {"species": "Cp", "spin_in_ωB97M-V": "doublet", "in_PBE0-D3(BJ)": {"bond_lengths_Å": {"C–H": [1.08], "C–C": [1.36, 1.37, 1.42, 1.44, 1.47]}, "atoms_Å": "C 0.000 0.000 0.000; H 0.212 0.166 -1.048; C 0.111 0.969 1.029; H 0.420 1.994 0.902; C -0.247 0.355 2.200; H -0.275 0.806 3.182; C -0.596 -1.044 1.906; H -0.916 -1.769 2.640; C -0.442 -1.245 0.572; H -0.614 -2.160 0.027"}}], "relaxed_again_in_plane_waves": {"method": "From the same search, relaxed in rev-vdW-DF2 with the spin held, and with vibrations by finite differences. Its entropy is harmonic, at 1 bar, with softer modes raised to 50 cm⁻¹.", "species": [{"species": "CoCp(CO)2", "in_rev-vdW-DF2": {"spin": "singlet", "entropy_at_298_K_J_per_mol_K": 402, "wavenumbers_cm⁻¹_(imaginary_as_negative)": "6 90 107 110 333 346 356 384 476 526 550 582 584 592 633 782 794 821 825 855 892 900 975 1009 1044 1044 1109 1245 1338 1352 1392 1434 1970 2020 3141 3142 3152 3161 3168"}}]}, "notes_on_the_results": {"doubts": ["The fastest channel, CoCp(CO)2 → CoCp(CO) + CO, needs a change of spin, so its real rate may be lower by many powers of ten.", "ωB97M-V's energy of CoCp(CO)2 → CoCp(CO) + CO is 66 kJ/mol below CCSD(T)'s 187 (both electronic), so the main value is unsure.", "The energy of CoCp(CO)2 → CoCp(CO) + CO by ωB97M(2) lies 108 kJ/mol outside the other functionals' 121 to 201 (all electronic). Either side may be wrong.", "ωB97M-V's energy of CoCp(CO)2 → Co(CO)2 + Cp is 70 kJ/mol below CCSD(T)'s 418 (both electronic), so the main value is unsure.", "The energy of CoCp(CO)2 → Co(CO)2 + Cp by ωB97M(2) lies 107 kJ/mol outside the other functionals' 348 to 390 (all electronic). Either side may be wrong.", "CCSD(T) is unsure for CoCp(CO)2, whose T1 diagnostic is 0.043.", "CCSD(T) is unsure for CoCp(CO), whose T1 diagnostic is 0.040."]}, "run_times": ["search over shapes, conformers and spins, with the learned potential OrbMol-v2, 5 runs (2 to 15 atoms): 9 to 100 s each on 4 vCPUs (AMD EPYC, Intel Xeon).", "rev-vdW-DF2 relaxations and vibrations in plane waves, in our DFT code (15 atoms): 1,491 s on 8 vCPUs (AMD EPYC).", "single points in four functionals in plane waves, in our DFT code, 6 runs (2 to 15 atoms): 57 to 161 s each on 8 vCPUs (AMD EPYC).", "PBE0-D3(BJ) relaxations and vibrations, in our DFT code, 2 runs (13 to 15 atoms): 293 to 454 s each on 8 vCPUs (AMD EPYC).", "single points in four functionals, with PBE0's charges and bond orders, in our DFT code, 3 runs (13 to 15 atoms): 242 to 627 s each on 8 vCPUs (AMD EPYC, Intel Xeon).", "survey of the ways to fall apart, with the learned potential OrbMol-v2 (15 atoms): 34 s on 4 vCPUs (AMD EPYC).", "CCSD(T) in a triple-zeta basis, and MP2 in a quadruple-zeta one, in our DFT code (15 atoms): 508 s on 16 vCPUs (AMD EPYC).", "CCSD(T) in a triple-zeta basis, and MP2 in a quadruple-zeta one, in our DFT code, in which at least one calculation stopped for want of memory (13 atoms): 265 s on 16 vCPUs (AMD EPYC).", "CCSD(T) in a triple-zeta basis, and MP2 in a quadruple-zeta one, in our DFT code (13 atoms): 950 s on 32 vCPUs (AMD EPYC).", "PBE0-D3(BJ) relaxations and vibrations, in our DFT code, 3 runs (2 to 10 atoms): 9 to 2,116 s each on 4 vCPUs (AMD EPYC).", "single points in four functionals, with PBE0's charges and bond orders, in our DFT code, 3 runs (2 to 10 atoms): 7 to 383 s each on 4 vCPUs (AMD EPYC).", "CCSD(T) in a triple-zeta basis, and MP2 in a quadruple-zeta one, in our DFT code (2 atoms): 4 s on 4 vCPUs (AMD EPYC).", "CCSD(T) in a triple-zeta basis, and MP2 in a quadruple-zeta one, in our DFT code, 2 runs (5 to 10 atoms): 84 to 238 s each on 8 vCPUs (AMD EPYC)."]}